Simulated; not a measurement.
{"formula": "RbEu2Br5", "space_group": "I4/mcm", "property": "lattice thermal conductivity", "of": {"temperature_K": 300}, "method": {"name": "the phonons' Boltzmann equation with three-phonon, four-phonon and isotope scattering but none by spins, and wave-like tunnelling between branches, on forces from r²SCAN+rVV10", "program": "The DFT code, phono3py 4.13 and FourPhonon 1.3, with our own scripts for the force constants", "known_error": "In our test of r²SCAN near 300 K on 7 crystals with such strongly damped phonons, it was typically a factor of 1.4 from the measured value, and mostly too low. None of those was a metal or a magnet, or held hydrogen."}, "notes": ["The crystal is taken as perfectly ordered, and any mixing of its elements on one kind of site, as in a solid solution, would usually lower the conductivity, and greatly if their masses differ widely.", "The conductivity is a mean over directions, for the perfect lattice as it is at 0 K, whether or not that survives to this temperature.", "The force constants were fitted to the forces in 68 randomly displaced supercells, with Born charges found by perturbation theory with PBEsol+U, on the crystal as relaxed in that, with a U of 8.8 eV on Eu.", "The forces are those of the ferromagnetic state that was calculated, at 0 K. Heat that the spins carry is left out, and so is their scattering of phonons. That scattering would lower the lattice's part, above all where the spins are disordered. In our test at 300 K, MnF₂, MnO and MnTe, and NiO and Fe₂O₃ with a U, came out at 0.7 to 1.4 times their measured conductivities, but Cr₂O₃ at 3.4 times.", "The strongest bonds set the cubic forces' share, which says little of a loosely held atom.", "The carriers' medians are weighted by the heat that each mode carries, and that of the free path needn't be the product of the other two. These medians follow whichever modes still carry the heat, so more scattering can raise them.", "The carriers' speed along a direction is only its part that way, and the figures that name no direction are of the mean.", "Branches are counted from the lowest at each wavevector.", "The phonons' mesh has 490 wavevectors, and a listed mode's share of the heat is that of all its equivalent wavevectors together. The modes nearest Γ also stand for the longer waves that the mesh misses, so their shares, and those of the lowest frequencies, depend on the mesh.", "Tunnelling between branches is in the conductivity, and is left out of the shares of the heat and of the medians.", "An element's sites are numbered in the order in which the structure lists them.", "The heat capacity and the diffusivity too are the vibrations' alone.", "Wavevectors q are in the reciprocal axes of the conventional cell.", "The remaining notes are on the crystal's structure and ground state.", "r²SCAN can make the volume of a compound of divalent Eu 5% too small.", "r²SCAN puts europium's filled 4f states too high, so the real gap may be much wider than r²SCAN's.", "r²SCAN+rVV10 can choose the wrong magnetic order, or give one to a crystal that really has none."], "caution": "Some of these results are doubtful; see the notes after them.", "values": {"conductivity_W_per_m_K": 0.68, "conductivity_by_axis_W_per_m_K": {"a": 0.84, "b": 0.84, "c": 0.35}, "isotopically_pure_conductivity_W_per_m_K": 0.68, "conductivity_in_100_nm_grains_W_per_m_K": 0.6, "conductivity_by_axis_within_one_100_nm_grain_W_per_m_K": {"a": 0.75, "b": 0.75, "c": 0.29}, "frequency_below_which_heat_is_carried_in_100_nm_grains_cm-1": {"50%": 34, "90%": 80}, "percent_of_heat_by_the_lowest_three_branches_in_100_nm_grains": 56, "lattice_thermal_diffusivity_mm2_per_s": 0.52, "isochoric_heat_capacity_MJ_per_m3_K": 1.3, "heat_carriers": {"median_free_path_nm": 8.3, "median_speed_km_per_s": 1.5, "median_lifetime_ps": 4.9, "percent_of_heat_capacity_that_carries_half_the_heat": 1.4}, "heat_carriers_along_the_best_direction": {"median_speed_km_per_s": 1.4, "median_lifetime_ps": 4.4, "percent_of_heat_capacity_that_carries_half_the_heat": 0.93}, "heat_carriers_along_the_worst_direction": {"median_speed_km_per_s": 0.94, "median_lifetime_ps": 8.9, "percent_of_heat_capacity_that_carries_half_the_heat": 0.3}, "frequency_below_which_heat_is_carried_cm-1": {"50%": 32, "90%": 76}, "percent_of_heat_by_frequency_cm-1": {"0 to 20": 29, "20 to 40": 35, "40 to 60": 19, "60 to 80": 9, "80 to 100": 3, "100 to 120": 2, "over 120": 3}, "percent_of_heat_by_branch": {"1": 14, "2": 22, "3": 25, "4": 11, "5": 3, "6": 2, "7 to 48": 22}, "modes_that_carry_the_most_heat": [{"branch": 2, "at": "q = (1/7, 0, 0)", "equivalent_wavevectors": 4, "frequency_cm-1": 12, "speed_km_per_s": 2.0, "lifetime_ps": 38, "percent_of_heat": 4.0}, {"branch": 3, "at": "q = (1/7, 0, 0)", "equivalent_wavevectors": 4, "frequency_cm-1": 17, "speed_km_per_s": 2.9, "lifetime_ps": 16, "percent_of_heat": 3.5}, {"branch": 2, "at": "q = (1/7, 0, 1/5)", "equivalent_wavevectors": 8, "frequency_cm-1": 14, "speed_km_per_s": 1.9, "lifetime_ps": 20, "percent_of_heat": 3.0}, {"branch": 3, "at": "q = (1/7, 0, 1/5)", "equivalent_wavevectors": 8, "frequency_cm-1": 20, "speed_km_per_s": 2.7, "lifetime_ps": 9.8, "percent_of_heat": 2.8}, {"branch": 3, "at": "q = (1/7, 1/7, 1/5)", "equivalent_wavevectors": 8, "frequency_cm-1": 28, "speed_km_per_s": 3.0, "lifetime_ps": 8.6, "percent_of_heat": 2.7}, {"branch": 3, "at": "q = (0, 0, 1/5)", "equivalent_wavevectors": 2, "frequency_cm-1": 11, "speed_km_per_s": 2.2, "lifetime_ps": 49, "percent_of_heat": 2.3}, {"branch": 4, "at": "q = (2/7, 1/7, 1/5)", "equivalent_wavevectors": 16, "frequency_cm-1": 40, "speed_km_per_s": 2.8, "lifetime_ps": 4.9, "percent_of_heat": 2.2}, {"branch": 3, "at": "q = (1/7, 1/7, 0)", "equivalent_wavevectors": 4, "frequency_cm-1": 26, "speed_km_per_s": 3.1, "lifetime_ps": 11, "percent_of_heat": 2.2}], "heat_capacity_weighted_anharmonic_linewidth_percent_of_frequency": 4.3, "cubic_forces_at_classical_thermal_displacements_percent_of_harmonic": 23, "four_phonon_percent_of_heat_carrying_phonons_scattering": 11, "tunnelling_percent_of_conductivity": 21}, "structure": {"cell": {"a": 8.39, "c": 14.215}, "sites": [["Rb", "4a", 0, 0, 0.25], ["Eu", "8h", 0.1556, 0.6556, 0], ["Br", "4c", 0, 0, 0], ["Br", "16l", 0.1486, 0.6486, 0.3655]], "relaxed_in": "r²SCAN+rVV10", "starting_structure": "a calculated one from the Open Quantum Materials Database"}, "ground_state": {"method": "r²SCAN+rVV10", "program": "dft", "energy_above_hull_meV_per_atom": 18, "magnetic_order": "ferromagnetic", "kind_of_order_is_decided_in_this_method": false}, "notes_on_the_results": {"notes": ["The conductivity would be 10% higher without four-phonon scattering, and 1% higher in the relaxation-time approximation.", "Our own correction for the longest sound waves, which phono3py's mesh samples poorly, gives 9% of the conductivity.", "The grains' walls are taken to scatter every phonon. The conductivity in grains includes 0.14 W/(m K) of tunnelling, which was calculated again with the walls' scattering added to the modes' widths. The values by axis within one grain include tunnelling.", "Tunnelling isn't calculated again for the mean values without four-phonon scattering and with one isotope of each element, but is held at 0.14 W/(m K).", "By the fitted force constants, the lowest optical mode at Γ is 44 cm⁻¹, with 63% of its kinetic energy on Eu, 23% on Br (23% on Br2) and 13% on Rb; and the lowest mode of the waves that double the cell, at the zone-boundary point q = (0, 0, 1), is 25 cm⁻¹, moving the atoms mostly perpendicular to c, with 51% of its kinetic energy on Br (40% on Br2 and 11% on Br1) and 49% on Eu. Under 40 cm⁻¹ the fit can be off by tens of cm⁻¹, and can hide a weak instability. A mode can be low because its atoms are heavy, so these shares needn't show which atom is held most loosely.", "At 300 K its phonons are strongly damped. Heat then also shifts their frequencies, which is left out, and can change the value by a third or more.", "A separate calculation of its harmonic spectrum, by frozen waves, found no imaginary mode at its own wavevectors.", "The remaining notes are on the crystal's structure and ground state.", "The crystal lies 18 meV per atom above another structure of this formula, one built by analogy with a form of RbSr₂Br₅, in space group P2_1/c.", "The magnetic order is undecided, since the lowest states are too close to rank with confidence."]}, "run_times": {"this_property": ["Drawing of randomly displaced supercells: 1 s on 4 vCPUs (Intel Xeon).", "r²SCAN+rVV10 single point, 72 runs (spin-polarised): from 12 s (48 atoms, 4 k-points) to 5.0 min (80 atoms, 12 k-points) on 16 vCPUs, summing to 84 min.", "PBEsol+U single point, 2 runs (16 atoms, spin-polarised): 20 s (3×3×3 k-mesh) and 48 s (75 k-points) on 4 vCPUs (Intel Xeon).", "PBEsol+U relaxation (16 atoms, 3×3×3 k-mesh, spin-polarised, 5 steps): 56 s on 4 vCPUs (Intel Xeon).", "PBEsol+U single point with band energies (16 atoms, 75 k-points, bands at 38 k-points, spin-polarised): 25 s on 16 vCPUs (Intel Xeon).", "PBEsol+U single point with band energies (16 atoms, 75 k-points, bands at 12 k-points, spin-polarised): 49 s on 4 vCPUs (Intel Xeon).", "PBEsol+U DFPT permittivity and Born charges with their ground state (16 atoms, 16 k-points, further k-points of its own for the field's response, spin-polarised): 21 s on 16 vCPUs (Intel Xeon).", "phono3py and FourPhonon, phonon Boltzmann transport with three-phonon scattering and randomly sampled four-phonon processes, after a fit of force constants to given forces (16 atoms, 490 three-phonon q-points): 3.7 min on 16 vCPUs (Intel Xeon).", "Together these used 24 vCPU-hours."]}}